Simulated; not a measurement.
{"formula": "Cu2Ga2Se3S", "space_group": "C2", "property": "core-level shift in X-ray photoemission", "of": {"line": "Se 3d", "reference": "2H-NbSe₂, in space group 194"}, "method": {"name": "r²SCAN without spin–orbit coupling, with a core electron taken out of one atom in a supercell of 48 atoms, and the valence electrons relaxed (ΔSCF). Our own script subtracts the reference crystal's result", "program": "VASP 6.6.1, with our DFT code and pydefect 0.10.1 for a charged supercell's images", "known_error": "In our tests on 31 lines of mostly covalent crystals with a gap and no oxygen or halogen, it missed the measured shifts by 0.3 eV on average, usually too high, and by about 0.9 in diamond, AlN and ZnS, while in ionic oxides most shifts were about 1 eV too high."}, "notes": ["The hole leaves the supercell charged. The screening part includes a correction of +0.23 eV for its periodic images, with the electrons' permittivity of 8.8 to 9.0 that our DFT code gives in r²SCAN.", "Counted from the valence band's top, as the known error's measurements of such crystals are too, a shift tells as much of that top as of the atom's charge. Counted from the Fermi level, as most spectra are, the line would lie higher by up to that top's real distance from the conduction band. The top is r²SCAN's, whose error differs between kinds of state, so a small shift between two crystals with unlike tops may be the functional's.", "The sites of Se are numbered as the structure lists them, and a value without a site is the mean over its atoms.", "A positive shift is a higher binding energy than the reference's. The initial-state part is from the level's depth in the ground state, and the screening part is positive where the hole is screened less well than in the reference. Satellites, vibrations and surfaces are left out.", "The level's depth is from the crystal's own cell, and the screening part from two runs of the supercell with the same settings, with the hole and without. There the hole's atom is a species of its own, and the others may have softer PAW files.", "The reference was calculated at its measured structure.", "The remaining notes are on the crystal's structure and ground state.", "r²SCAN puts Cu's and Ag's filled d levels too high, so such a compound's gap is typically 0.6 to 1.1 eV too narrow, and can close."], "values": {"binding_energy_from_the_valence_band_top_eV": 54.52, "binding_energy_shift_eV": 1.42, "initial_state_part_eV": 0.83, "screening_part_eV": 0.59, "binding_energy_from_the_valence_band_top_by_site_eV": {"Se1": 54.51, "Se2": 54.52}, "binding_energy_shift_by_site_eV": {"Se1": 1.41, "Se2": 1.42}, "initial_state_part_by_site_eV": {"Se1": 0.82, "Se2": 0.83}, "screening_part_by_site_eV": {"Se1": 0.58, "Se2": 0.59}, "counted_from": "the valence band's top", "reference_counted_from": "the Fermi level"}, "structure": {"cell": {"a": 12.236, "b": 5.542, "c": 5.526, "beta": 116.53}, "sites": [["Cu", "4c", 0.1177, 0, 0.8518], ["Ga", "4c", 0.1232, 0.4804, 0.3787], ["Se", "2a", 0, 0.7396, 0], ["Se", "4c", 0.2502, 0.735, 0.7568], ["S", "2b", 0, 0.2409, 0.5]], "relaxed_in": "r²SCAN", "starting_structure": "a calculated one from the Open Quantum Materials Database"}, "ground_state": {"method": "r²SCAN", "program": "our DFT code", "energy_above_hull_meV_per_atom": 4, "magnetic_order": "none"}, "run_times": {"this_property": ["Our DFT code, r²SCAN DFPT permittivity and Born charges with their ground state (8 atoms, 200 k-points, further k-points of its own for the field's response): 97 s on 16 vCPUs (AMD EPYC).", "pydefect, image-charge correction: 1 s on 4 vCPUs (Intel Xeon).", "Its runs, timed or not, include those on its reference."]}}